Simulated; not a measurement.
{"reaction": "[Mo(NH2)4]2 → 2 Mo(NH2)4", "what": "Splitting the dimer of tetraamidomolybdenum, in the gas", "ligands": {"NH2": "amido"}, "about": "Each species is calculated as one uncharged molecule in vacuum, in its lowest form found, whatever its form in a real solid, liquid or vapour. Molecules are chosen to fill series, and some have never been made.", "series": ["Splitting the dimer of M(NH2)4, in the gas", "Splitting the dimer of MoZ4, in the gas"], "method": {"program": "The DFT code, in Gaussian basis sets, with all electrons and scalar relativity (X2C).", "structures": "Shapes, conformers and spins were searched with the learned potential OrbMol-v2. The lowest few of each spin were then relaxed in PBE0-D3(BJ), which also gave the harmonic vibrations. That used x2c-TZVPPall on C and H, and the energies' basis on other atoms.", "energies": "Single points on those structures, each with a search for lower electronic states, in x2c-TZVPPall (quadruple zeta from K on) with added diffuse functions, and with no counterpoise correction. Open shells are unrestricted, and so is a singlet where that lowers it. Each species has the spin that is lowest in ωB97M-V, which is the main method. ωB97M(2) is a double hybrid. Its second-order term can fail badly for a partly filled d shell, above all in the first row.", "CCSD(T)": "On restricted Hartree–Fock orbitals, in x2c-TZVPPall, plus MP2's change on going to x2c-QZVPPall with added diffuse functions. Hf to Hg instead have cc-pwCVTZ-PP and cc-pwCVQZ-PP, with core potentials. The valence is correlated, with any shells just under it, and the rest is frozen. It isn't extrapolated to a complete basis. Where CCSD(T)'s reference wasn't Hartree–Fock's lowest determinant, both runs of MP2 kept that reference, by maximum overlap. ", "thermal_terms": "An ideal gas at 1 bar, of rigid rotors with PBE0-D3(BJ)'s unscaled harmonic vibrations. The entropy of modes under about 100 cm⁻¹ is damped by Grimme's formula. Only one conformer counts, so entropies and free energies of floppy molecules are rough. All the methods share these terms, and the spin–orbit shift.", "charges_and_bond_orders": "Intrinsic charges and spin populations come from the DFT code's own form of intrinsic atomic orbitals, and bond orders are Wiberg–Mayer indices in similar orbitals.", "spin_orbit_coupling": "Its shift is that of self-consistent two-component PBE0, in a triple-zeta basis with spin–orbit core potentials on heavy atoms. A light degenerate radical has its first-order lowering instead, and a free F, Cl or Br atom has its hydride's shift plus that lowering (an atom's from the DFT code's built-in PBE atom)."}, "check_against_measurements": "This reaction counts as unchecked, as the check had too few cases like it. On 20 measured enthalpies of splitting dimers (halides of Li, Na, K, Al, Ga, In, Sn and Fe, and Al2Me6), ωB97M-V is off by a mean of 5 kJ/mol (3.1%), and passes the marks that were set beforehand.", "check_of_the_search": "Of 139 random reactions that were searched again, with 2.5 times the effort and other random starts, 0 of 263 species and 2 of 32 saddles came out over 4 kJ/mol lower. The largest fall in a barrier was 41 kJ/mol (13%). The reaction enthalpies moved by a mean of 0.1 kJ/mol (0.04%). That leaves out 1 whose repeat hadn't ended.", "doubts": ["Some of these results are doubtful; see the notes after them."], "products_less_reactants": {"enthalpy_at_298_K_kJ_per_mol": {"ωB97M-V": 168.5, "PBE0-D3(BJ)": 221.5, "r²SCAN-D4": 273.8, "ωB97M(2)": 273.0, "CCSD(T)": 284.5}, "agreement": "The 5 values agree on its sign. They span 116 kJ/mol, or 69% of ωB97M-V's.", "its_parts_kJ_per_mol": {"ωB97M-V electronic energy": 182.9, "spin–orbit shift": -0.4, "PBE0-D3(BJ) zero-point energy": -19.2, "heating to 298 K": 5.2}, "PBE0-D3(BJ)_entropy_at_298_K_J_per_mol_K": 215, "ωB97M-V_Gibbs_energy_at_1_bar_kJ_per_mol": {"298 K": 104, "500 K": 60, "700 K": 18}, "D3(BJ)_dispersion's_part_of_PBE0's_value_kJ_per_mol": 38.4}, "ceilings_on_the_rate": {"method": "A rough ceiling, as no path was searched: the equilibrium constant, times the rate at which the two products would rejoin if every collision of hard spheres 5 Å across did so, and at most kT/h. A barrier to rejoining, a change of spin or the need to line up makes the real rate lower, perhaps by powers of ten. It's the forward rate alone, in the high-pressure limit, so a small molecule at a reactor's pressure can be far slower, and a surface far faster. The rates aren't checked against measurements, and an error of 10 kJ/mol changes one 8-fold at 300 °C. The methods share their entropies, whose error can be tenfold too, and isn't in the spread.", "200 °C": {"log10_of_the_rate_per_s": {"ωB97M-V": 2.0, "PBE0-D3(BJ)": -3.8, "r²SCAN-D4": -9.6, "ωB97M(2)": -9.5, "CCSD(T)": -10.8}, "spread_across_methods_in_powers_of_ten": 12.8, "in_ωB97M-V": {"set_by": "the products' parting", "ΔH_kJ_per_mol": 167, "log10_of_the_prefactor_of_exp(−ΔH/RT)_per_s": 20.5}}, "300 °C": {"log10_of_the_rate_per_s": {"ωB97M-V": 5.2, "PBE0-D3(BJ)": 0.4, "r²SCAN-D4": -4.4, "ωB97M(2)": -4.3, "CCSD(T)": -5.4}, "spread_across_methods_in_powers_of_ten": 10.6, "in_ωB97M-V": {"set_by": "the products' parting", "ΔH_kJ_per_mol": 166, "log10_of_the_prefactor_of_exp(−ΔH/RT)_per_s": 20.3}}, "400 °C": {"log10_of_the_rate_per_s": {"ωB97M-V": 7.4, "PBE0-D3(BJ)": 3.3, "r²SCAN-D4": -0.7, "ωB97M(2)": -0.7, "CCSD(T)": -1.6}, "spread_across_methods_in_powers_of_ten": 9.0, "in_ωB97M-V": {"set_by": "the products' parting", "ΔH_kJ_per_mol": 165, "log10_of_the_prefactor_of_exp(−ΔH/RT)_per_s": 20.2}}}, "species": [{"species": "[Mo(NH2)4]2", "name": "tetraamidomolybdenum dimer", "formula": "H16Mo2N8", "spin": "singlet", "⟨S²⟩_in_ωB97M-V": 0.148, "spins_tried": ["singlet", "quintet"], "starts_relaxed": {"by the learned potential": 166, "by DFT, until clearly higher": 7}, "in_PBE0-D3(BJ)": {"bonds_to_the_centre": [{"ligand": "NH2", "count": 2, "distances_Å": {"Mo–N": 1.975}, "bond_order": 0.92, "relaxed_force_constant_N_per_m": 290, "ligand's_intrinsic_charge_e": -0.35}, {"ligand": "NH2", "count": 2, "distances_Å": {"Mo–N": 1.94}, "bond_order": 1.02, "relaxed_force_constant_N_per_m": 313, "ligand's_intrinsic_charge_e": -0.29}, {"ligand": "NH2", "count": 2, "binds": "bridging", "distances_Å": {"Mo–N": [2.069, 2.117]}, "sum_of_those_bonds'_orders": 1.11, "ligand's_intrinsic_charge_e": -0.23}, {"ligand": "NH2", "count": 2, "distances_Å": {"Mo–N": 1.99}, "bond_order": 0.88, "relaxed_force_constant_N_per_m": 282, "ligand's_intrinsic_charge_e": -0.36}], "angles_degrees": {"N–Mo–N": [81, 83, 84, 86, 98, 105, 107, 120, 142, 164]}, "distance_between_the_centres_Å": 2.476, "bond_order_between_the_centres": 1.32, "centre's_charge_e": {"intrinsic": 1.23, "Bader": 1.95}, "centre's_intrinsic_spin_population": 0.0, "dipole_moment_D": 0.62, "highest_filled_level_eV": -4.9, "orbital_gap_eV": 3.59, "zero_point_energy_kJ_per_mol": 559.0, "entropy_at_298_K_J_per_mol_K": 508, "strongest_harmonic_infrared_bands_[cm⁻¹,km/mol]": [[478, 187], [503, 147], [576, 117], [641, 254], [1570, 105]], "atoms_Å": "Mo 0.000 0.000 0.000; N 0.724 -1.138 -1.443; H 1.408 -1.871 -1.340; H 0.244 -1.242 -2.325; N 0.977 1.569 0.589; H 1.242 2.281 -0.076; H 1.511 1.654 1.445; N -1.676 0.253 1.187; H -2.556 -0.071 0.811; H -1.809 1.175 1.585; N -1.224 0.663 -1.422; H -0.978 0.670 -2.403; H -2.155 1.034 -1.309; Mo -0.385 -1.095 2.187; N -2.085 -2.078 2.397; H -2.981 -1.810 2.020; H -2.104 -3.054 2.655; N 0.041 0.383 3.369; H 0.042 0.248 4.369; H 0.000 1.367 3.135; N 1.393 -1.126 1.129; H 1.711 -2.024 0.792; H 2.174 -0.640 1.554; N 0.408 -2.695 3.065; H -0.106 -3.281 3.710; H 1.342 -3.059 2.955"}}, {"species": "Mo(NH2)4", "name": "tetraamidomolybdenum", "formula": "H8MoN4", "spin": "singlet", "spins_tried": ["singlet", "triplet"], "electronic_energies_of_other_low_spins_over_this_one_kJ_per_mol": {"triplet": {"ωB97M-V": 32.0, "PBE0-D3(BJ)": 24.2, "r²SCAN-D4": 12.7, "ωB97M(2)": 40.6}}, "starts_relaxed": {"by the learned potential": 66, "by DFT, until clearly higher": 4}, "in_PBE0-D3(BJ)": {"bonds_to_the_centre": [{"ligand": "NH2", "count": 4, "distances_Å": {"Mo–N": 1.925}, "bond_order": 1.08, "relaxed_force_constant_N_per_m": 348, "ligand's_intrinsic_charge_e": -0.31}], "angles_degrees": {"N–Mo–N": [108, 112]}, "centre's_charge_e": {"intrinsic": 1.24, "Bader": 1.99}, "dipole_moment_D": 0.0, "highest_filled_level_eV": -4.16, "orbital_gap_eV": 3.75, "zero_point_energy_kJ_per_mol": 269.9, "entropy_at_298_K_J_per_mol_K": 362, "strongest_harmonic_infrared_bands_[cm⁻¹,km/mol]": [[514, 316], [597, 185], [646, 79], [708, 106], [745, 313]], "atoms_Å": "Mo 0.000 0.000 0.000; N -0.696 -1.587 -0.837; H -1.145 -2.345 -0.336; H -0.940 -1.646 -1.819; N -1.379 1.282 0.401; H -1.788 1.907 -0.285; H -1.994 1.220 1.204; N 0.835 -0.514 1.657; H 1.036 0.129 2.413; H 1.391 -1.353 1.775; N 1.241 0.820 -1.222; H 1.895 0.302 -1.797; H 1.545 1.785 -1.158"}}], "notes_on_the_results": {"doubts": ["ωB97M-V's reaction energy is 116 kJ/mol below CCSD(T)'s 299 (both electronic), so the main value is unsure.", "In ωB97M-V, [Mo(NH2)4]2 is a mixture of spins (⟨S²⟩ is 0.15, against 0.00 for a pure singlet), and its energy isn't corrected for that.", "The DFT code warned of [Mo(NH2)4]2 in r²SCAN-D4 (changed spin), so that method's value is less sure.", "The DFT code warned of [Mo(NH2)4]2 in CCSD(T) (failed full ci check, reference not lowest), so that method's value is less sure."], "remarks": ["The dimer is bridged by 2 NH2."]}, "run_times": ["search over shapes, conformers and spins, with the learned potential OrbMol-v2, 2 runs (13 to 26 atoms): 118 to 865 s each on 4 vCPUs (AMD EPYC).", "PBE0-D3(BJ) relaxations and vibrations, in the DFT code (26 atoms): 3,319 s on 32 vCPUs (AMD EPYC).", "single points in four functionals, with PBE0's charges and bond orders, in the DFT code (26 atoms): 698 s on 16 vCPUs (AMD EPYC).", "PBE0-D3(BJ) relaxations and vibrations, in the DFT code (13 atoms): 912 s on 4 vCPUs (AMD EPYC).", "single points in four functionals, with PBE0's charges and bond orders, in the DFT code, 2 runs (13 atoms): 145 to 339 s each on 4 vCPUs (AMD EPYC).", "PBE0 single points without and with spin–orbit coupling, in the DFT code (26 atoms): 74 s on 8 vCPUs (AMD EPYC).", "CCSD(T) in a triple-zeta basis, and MP2 in a quadruple-zeta one, in the DFT code (26 atoms): 132 s on one H200.", "CCSD(T) in a triple-zeta basis, and MP2 in a quadruple-zeta one, in the DFT code (26 atoms): 166 s on one H100.", "PBE0 single points without and with spin–orbit coupling, in the DFT code (13 atoms): 23 s on 4 vCPUs (AMD EPYC).", "CCSD(T) in a triple-zeta basis, and MP2 in a quadruple-zeta one, in the DFT code (13 atoms): 63 s on 16 vCPUs (AMD EPYC)."]}